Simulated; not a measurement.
{"formula": "CrN", "space_group": "Immm", "property": "relaxed structure and formation energy", "method": {"name": "r²SCAN", "program": "dft", "known_error": "On compounds other than oxides and halides in our tests, it missed measured formation enthalpies by 0.06 eV per atom and volumes by 1.6% on average. Its competing phases and elements may have used any of our builds. Put on one zero, their energies agreed within 0.13 meV per atom in nine of ten, but about one magnetic run in fifty ended in another state."}, "notes": ["A learned potential took the relaxation's first steps, and DFT finished it. No distortion of lower symmetry was looked for, except any that an order of spins or orbitals brings, so the crystal may be unstable against one.", "The hull is built from a list of measured and predicted phases of these elements, in the same method. Most of those were relaxed by a learned potential and then loosely by DFT, which in a few left the potential's cell as it was.", "In our tests the cohesive energies of 22 transition metals missed by 0.4 eV per atom on average, and a compound carries its elements' errors in proportion.", "The formation energy is relative to antiferromagnetic bcc Cr and N₂ molecules.", "Its gap is called direct or indirect in the zone of the magnetic cell, which is 4 times as large as the crystal's primitive cell and folds its bands.", "r²SCAN can choose the wrong magnetic order, or give one to a crystal that really has none."], "caution": "Some of these results are doubtful; see the notes after them.", "values": {"formation_energy_eV_per_atom": -0.862, "energy_above_hull_meV_per_atom": 0, "cohesive_energy_eV_per_atom": 5.0, "band_gap_eV": 0.28, "gap_is_direct": false, "least_direct_gap_eV": 0.65, "density_g_per_cm3": 6.17, "volume_Å3_per_atom": 8.88, "magnetic_order": "antiferromagnetic", "kind_of_order_is_decided_in_this_method": true, "net_moment_μB_per_formula_unit": 0.0, "dimensions_of_bonding": 3, "is_polar": false, "nearest_neighbours_Å": {"Cr–N": 2.07}, "neighbours": {"Cr": "6 N at 2.07 Å and 12 Cr (2 at 2.88, 8 at 2.93 and 2 at 2.98 Å) [CrN₆ octahedron]", "N": "6 Cr at 2.07 Å"}, "lowest_mixture_of_other_formulas": [{"formula": "Cr3N4", "space_group": "Fd-3m", "share_of_atoms": 0.583, "formation_energy_eV_per_atom": -0.506, "structure_is_from": "the Materials Project"}, {"formula": "Cr3N2", "space_group": "I4/mmm", "share_of_atoms": 0.417, "formation_energy_eV_per_atom": -0.607, "structure_is_from": "the Materials Project"}], "energy_above_that_mixture_meV_per_atom": -315}, "measured": ["Measured at an unlisted temperature, in space group Fm-3m: a = 4.148 Å (Nolze et al., Mineralogical Magazine, 2006; COD 9016422). The relaxed volume is 0.5% smaller. The relaxed crystal is less symmetric than the measured one: its cell's shape differs by strains of up to 1.7%.", "The measured enthalpy of formation is −0.608 eV per atom, at 298 K, taken here to be of the form with space group Fm-3m (quoted by Friedrich and Curtarolo, arXiv:2310.18187, 2023).", "The measured magnetic order is antiferromagnetic, in alternating double ferromagnetic sheets, with an orthorhombic distortion, by neutron diffraction (Corliss et al., Physical Review, 1960).", "The measured ordered moment of its Cr atoms is 2.4 μB, in the orthorhombic phase below the Néel point, by neutron diffraction (Corliss et al., Physical Review, 1960).", "The measured Néel temperature is 286 K, on heating, from the electrical resistivity, on a polycrystal (Bhobe et al., arXiv:1004.0042, 2010).", "The measured bulk modulus is 257 GPa, at 300 K, by x-ray diffraction under pressure (Wang et al., Physical Review B, 2012).", "The measured hardness is 16 GPa, a Vickers hardness, in the limit of large loads, by indentation, on a single crystal (Wang et al., Crystal Growth and Design, 2015).", "The measured highest infrared-active phonon that isn't an LO mode is about 403 cm⁻¹, at room temperature, by far-infrared ellipsometry, on a film (Dinh et al., arXiv:2511.22484, 2025).", "The measured static permittivity is 39.2, at room temperature, by far-infrared ellipsometry, on a film (Dinh et al., arXiv:2511.22484, 2025).", "The measured electronic permittivity is 15, at room temperature, by far-infrared ellipsometry, on a film (Dinh et al., arXiv:2511.22484, 2025).", "A measured enthalpy of formation is usually for about 298 K, and from the elements in their standard states. It includes zero-point motion and the heat that the compound and its elements take up from 0 K, which a calculated formation energy leaves out.", "A real order can be non-collinear, or repeat over a longer distance than any of the few arrangements that are calculated.", "An ordered moment that is measured by neutrons includes the orbital part, and in an antiferromagnet is lowered by zero-point fluctuations of the spins, while a calculated one is the spin within a sphere.", "Measured on CrN (NaCl type, Fm-3m): cohesive energy 5.14 eV per atom.", "Measured on CrN (rock-salt, Fm-3m): cohesive energy 5.15 eV per atom.", "Measured on CrN (fcc, Fm-3m): density 6.12 g/cm³.", "Measured on CrN (cubic, Fm-3m): density 6.14 g/cm³ (theoretical).", "Measured on CrN (Fm-3m): formation enthalpy -28.3 kcal/mol (298 K).", "Measured on CrN (Fm-3m): formation enthalpy -121 kJ/mol (298 K).", "Measured on CrN (Fm-3m): formation enthalpy -117 kJ/mol, or -0.608 eV/atom (298 K, Kubaschewski thermochemical tables).", "Measured on CrN (Fm-3m): volume 8.92 Å³/atom (diffraction)."], "structure": {"cell": {"a": 2.881, "b": 2.978, "c": 4.138}, "sites": [["Cr", "2a", 0, 0, 0], ["N", "2c", 0.5, 0.5, 0]], "relaxed_in": "r²SCAN", "before_relaxation": {"source": "a calculated one from the Materials Project", "space_group": "Pmmn", "origin_choice": 2, "cell": {"a": 3.003, "b": 4.11, "c": 2.865}, "sites": [["Cr", "2a", 0.25, 0.25, 0.2073], ["N", "2b", 0.25, 0.75, 0.285]]}}, "notes_on_the_results": {"notes": ["The crystal's structure is within 0.1 Å of space group Fm-3m.", "The crystal's relaxation began in space group Pmmn with 4 atoms in the primitive cell, and ended within 0.03 Å of the higher symmetry of space group Immm.", "Through its 6 N, Cr shares edges with 12 Cr, and corners with 6 Cr (Cr–N–Cr 180°).", "Another structure of this formula, one built by analogy with a form of MoN, in space group P6_3/mmc, lies 22 meV per atom above the crystal.", "In its magnetic order, a distortion shifts atoms by up to 0.08 Å, which is averaged out in the structure that is given.", "Calculated moments can open a gap as narrow as this crystal's in one that is really a metal, as r²SCAN's do in TaSe₂, though a real gap may also be wider."]}, "run_times": {"relaxation_and_ground_state": ["The learned potential PET-OMat, first guess at the structure, which DFT may not use (4 atoms): 15 s on 4 vCPUs (AMD EPYC).", "r²SCAN single point, 16 runs: from 5 s (4 atoms, 240 k-points, spin-polarised) to 12 s (8 atoms, 600 k-points, spin-polarised, light settings) on 4 vCPUs (AMD EPYC), summing to 1.9 min.", "r²SCAN single point, 7 runs (spin-polarised): from 5 s (8 atoms, 600 k-points) to 8 s (16 atoms, 384 k-points, light settings) on 16 vCPUs (AMD EPYC), summing to 46 s.", "r²SCAN relaxation, 12 runs (spin-polarised): from 6 s (8 atoms, 250 k-points, 5 steps) to 21 s (16 atoms, 128 k-points, 9 steps) on 16 vCPUs (AMD EPYC), summing to 2.1 min.", "r²SCAN single point with band energies (8 atoms, 600 k-points, bands at 301 k-points, spin-polarised): 10 s on 16 vCPUs (AMD EPYC).", "r²SCAN single point with band energies (8 atoms, 600 k-points, bands at 33 k-points, spin-polarised): 11 s on 4 vCPUs (AMD EPYC).", "Together these used 59 vCPU-minutes."]}}